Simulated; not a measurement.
{"formula": "KSbF4", "space_group": "Pmmn", "property": "effective masses", "method": {"name": "r²SCAN without spin–orbit coupling or phonons, as the bare bands' conductivity masses, averaged over each edge's carriers at 300 K", "program": "The DFT code and BoltzTraP2 26.3.1"}, "notes": ["A carrier's mass is the harmonic mean over directions.", "The distance to the next band is the least at one k-point, among the states within 0.1 eV of the edge.", "Spin–orbit coupling on its heavy atoms can change the masses markedly.", "Coordinates of k are in the reciprocal axes of the conventional cell.", "The remaining notes are on the crystal's structure and ground state.", "The gap of a halide in r²SCAN is typically 25 to 35% too narrow, by our tests."], "caution": "Some of these results are doubtful; see the notes after them.", "structure": {"origin_choice": 2, "cell": {"a": 11.538, "b": 16.164, "c": 4.542}, "sites": [["K", "4c", 0, 0, 0], ["K", "4e", 0.25, 0.1332, 0.3908], ["Sb", "4e", 0.25, 0.5958, 0.5718], ["Sb", "4f", 0.4998, 0.25, 0.9452], ["F", "4e", 0.25, 0.5398, 0.9524], ["F", "4f", 0.0787, 0.25, 0.3297], ["F", "8g", 0.0959, 0.651, 0.8104], ["F", "8g", 0.117, 0.1587, 0.8793], ["F", "8g", 0.1319, 0.5082, 0.482]], "relaxed_in": "r²SCAN", "starting_structure": "a measured one from the Crystallography Open Database"}, "values": {"electron_mass_mₑ": 4.0, "electron_masses_by_direction_mₑ": {"along c": 1.5, "along a": 17, "along b": 33}, "electron_density_of_states_mass_mₑ": 5.5, "effective_density_of_conduction_states_at_300_K_per_cm3": 3.2e+20, "conduction_bottom_at": "zone-boundary point k = (0, 0, 0.5)", "distance_to_the_next_conduction_band_eV": 0.0, "hole_mass_mₑ": 5.4, "hole_masses_by_direction_mₑ": {"along a": 3.2, "along c": 4.5, "along b": 42}, "hole_density_of_states_mass_mₑ": 6.4, "effective_density_of_valence_states_at_300_K_per_cm3": 4.1e+20, "valence_top_at": "near k = (0.44, 0, 0)", "distance_to_the_next_valence_band_eV": 0.0}, "ground_state": {"method": "r²SCAN", "program": "dft", "energy_above_hull_meV_per_atom": 0, "magnetic_order": "none"}, "notes_on_the_results": {"on_the_method": {"known_error": "We have no test on bands as narrow as its electrons' and holes', whose masses depend strongly on the functional, and whose real carriers often hop as small polarons."}}, "run_times": {"this_property": ["r²SCAN single point with band energies, 6 runs (48 atoms, 12 k-points): from 21 s (bands at 22 k-points) to 3.5 min (bands at 320 k-points) on 16 vCPUs (AMD EPYC), summing to 12 min.", "r²SCAN single point with band energies (48 atoms, 12 k-points, bands at 1 k-point): 25 s on 4 vCPUs (AMD EPYC).", "BoltzTraP2, band interpolation and Boltzmann transport (48 atoms, 10 bands, 476 irreducible k-points): 8 s on 4 vCPUs (AMD EPYC).", "Together these used 3.2 vCPU-hours."]}}